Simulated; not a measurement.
{"formula": "TiCo2", "space_group": "P6_3/mmc", "property": "electric field gradients and quadrupole couplings", "method": {"name": "r²SCAN", "program": "dft", "known_error": "In our tests on 74 crystals, none a known magnet or with a U, 83 quadrupole couplings lay typically 10% from the measured ones, but small ones can be far off, and in four salts with nearly degenerate d orbitals Fe's Mössbauer splittings were mostly 1.6 to 3 times too large."}, "notes": ["The gradients are for atoms at rest. Vzz is the tensor's principal value of largest size. A coupling is the size of eQVzz/h, for the isotope's tabulated quadrupole moment Q (Stone, IAEA, INDC(NDS)-0833, 2021). A site's number counts its element's sites in the structure's order.", "The gradients are those of the magnetic state, whose order, uneven filling of the orbitals or slight distortion can give a site a gradient or an asymmetry that the structure's symmetry forbids. Where it makes a site's atoms differ, the largest is given. An NQR line leaves out the hyperfine field of that order, which would split it.", "The remaining notes are on the crystal's structure and ground state.", "A crystal with this formula and space group has been made, but this one began from another, predicted structure, and needn't have the same arrangement of atoms.", "r²SCAN puts the magnetic metals Cr, Fe and Co too low in energy beside many of their compounds, so one that has been made can seem unstable, most of all where that element is among its competing phases.", "r²SCAN can give a metal moments that are too large, or that the real one lacks, and can choose the wrong order."], "caution": "Some of these results are doubtful; see the notes after them.", "values": {"sites": {"Ti": {"Vzz_1e21_V_per_m2": 0.12, "asymmetry": 0.0, "isotope": "49Ti", "quadrupole_coupling_size_MHz": 0.723, "highest_NQR_line_MHz": 0.155}, "Co1": {"Vzz_1e21_V_per_m2": -4.52, "asymmetry": 0.0, "Vzz_axis": "along c", "isotope": "59Co", "quadrupole_coupling_size_MHz": 45.9, "highest_NQR_line_MHz": 9.83}, "Co2": {"Vzz_1e21_V_per_m2": -4.75, "asymmetry": 0.06, "Vzz_axis": "at right angles to c", "isotope": "59Co", "quadrupole_coupling_size_MHz": 48.2, "highest_NQR_line_MHz": 10.3}}}, "structure": {"cell": {"a": 4.738, "c": 7.679}, "sites": [["Ti", "4f", "1/3", "2/3", 0.0606], ["Co", "2a", 0, 0, 0], ["Co", "6h", 0.83, 0.66, 0.25]], "relaxed_in": "r²SCAN", "starting_structure": "a calculated one from the Open Quantum Materials Database"}, "ground_state": {"method": "r²SCAN", "program": "dft", "energy_above_hull_meV_per_atom": 50, "magnetic_order": "ferrimagnetic"}, "notes_on_the_results": {"notes": ["By Löwdin's projections, Co1's d orbitals hold 7.78 electrons, and dxy + dx²−y² − (dxz + dyz)/2 − dz² is 0.00, with z along the axis of Vzz; Co2's d orbitals hold 7.79 electrons, and dxy + dx²−y² − (dxz + dyz)/2 − dz² is −0.02, with z along the axis of Vzz. These counts move charge from anions to cations, so they compare only between sites with like neighbours, and to about 0.03 electron. A positive imbalance makes Vzz more positive, but uneven p orbitals, which aren't counted, often outweigh it.", "At Ti, a coarser mesh of k-points may change the gradient by up to a quarter, or by 0.04 × 10²¹ V/m² where it is small."]}, "run_times": {"this_property": ["r²SCAN single point with electric field gradients, 2 runs (12 atoms, spin-polarised): 29 s (847 k-points) and 46 s (1,764 k-points) on 16 vCPUs (Intel Xeon).", "r²SCAN single point (12 atoms, 847 k-points, spin-polarised): 21 s on 16 vCPUs (AMD EPYC).", "Together these used 26 vCPU-minutes."]}}